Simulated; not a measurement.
{"formula": "Sc8CoCu2", "space_group": "C2/m", "property": "magnetic ground state among collinear orders", "method": {"name": "r²SCAN", "program": "dft", "known_error": "On metals of V to Ni other than oxides and halides in our tests, it told rightly whether a magnet has a net moment or is an antiferromagnet in 82 of 96, made strong magnets' net moments 14% too large on average, and gave moments to 13 of 22 that have no magnetic order. Its competing phases and elements may have used any of our builds. Put on one zero, their energies agreed within 0.13 meV per atom in nine of ten, but about one magnetic run in fifty ended in another state."}, "notes": ["The moments are spins alone, and a site's is that within a sphere whose radius is about 0.4 of its atom's shortest bond.", "A label such as Sc1 counts that element's sites, in the structure's order.", "The polarisation is averaged over about 0.1 eV.", "Moments that are too large can reverse the polarisation's sign, as they do in iron.", "r²SCAN puts the magnetic metals Cr, Fe and Co too low in energy beside many of their compounds, so one that has been made can seem unstable, most of all where that element is among its competing phases.", "In our tests r²SCAN made most magnetic metals' net moments too large, a few by over half. A weak moment can be several times too large, and even a large one may not be real."], "caution": "Some of these results are doubtful; see the notes after them.", "values": {"magnetic_order": "ferromagnetic", "kind_of_order_is_decided_in_this_method": true, "net_moment_μB_per_formula_unit": 0.79, "magnetisation_T": 0.042, "site_moments_μB": {"Sc1": 0.06, "Sc2": -0.08, "Co": 1.14}, "spin_polarisation_at_fermi_level_percent": 56, "list_of_orders": [{"order": "parallel spins", "energy_meV_per_magnetic_atom": 0}, {"order": "spins opposed in half of the Co–Co pairs at 4.74 Å, none at 6.22 Å and 1/4 at 8.23 Å", "energy_meV_per_magnetic_atom": 11.7}, {"order": "spins opposed in none of the Co–Co pairs at 4.74 Å, none at 6.22 Å and all at 8.23 Å", "energy_meV_per_magnetic_atom": 14.5}, {"order": "spins opposed in all of the Co–Co pairs at 4.74 Å, all at 6.22 Å and half at 8.23 Å", "energy_meV_per_magnetic_atom": 21}]}, "structure": {"cell": {"a": 15.764, "b": 4.738, "c": 6.216, "beta": 108.69}, "sites": [["Sc", "4i", 0.0935, 0, 0.442], ["Sc", "4i", 0.1663, 0, 0.9716], ["Sc", "4i", 0.3041, 0, 0.6929], ["Sc", "4i", 0.47, 0, 0.2084], ["Co", "2a", 0, 0, 0], ["Cu", "4i", 0.3173, 0, 0.2922]], "relaxed_in": "r²SCAN", "starting_structure": "a calculated one from the Alexandria database"}, "ground_state": {"method": "r²SCAN", "program": "dft", "energy_above_hull_meV_per_atom": 2}, "notes_on_the_results": {"notes": ["By their coarse meshes of k-points, the list's energies can be several meV off.", "This is the lowest state found from eight collinear starts. The list's distances and energies, per Co, are from rougher runs with fewer k-points, on the structure relaxed from parallel spins. With the full k-points, and relaxed only where that promised a gain, the best other state of short period (spins opposed in none of the pairs at 4.74 Å, none at 6.22 Å and all at 8.23 Å) lies 14.8 meV per Co higher. An order that turns over less often, as with two layers up and two down, or unevenly, as with one spin in four, lies closer to parallel spins, at +10.6 meV per Co with the full k-points, but isn't counted as the best other state. The list leaves out further states, from +24 up."]}}